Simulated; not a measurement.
{"formula": "TiRhAs", "space_group": "P-62m", "property": "relaxed structure and formation energy", "method": {"name": "r²SCAN", "program": "dft", "known_error": "On compounds other than oxides and halides in our tests, it missed measured formation enthalpies by 0.06 eV per atom and volumes by 1.6% on average. Its competing phases and elements may have used any of our builds. Put on one zero, their energies agreed within 0.13 meV per atom in nine of ten, but about one magnetic run in fifty ended in another state."}, "notes": ["A learned potential took the relaxation's first steps, and DFT finished it. No distortion of lower symmetry was looked for, except any that an order of spins or orbitals brings, so the crystal may be unstable against one.", "The hull is built from a list of measured and predicted phases of these elements, in the same method. Most of those were relaxed by a learned potential and then loosely by DFT, which in a few left the potential's cell as it was.", "In our tests the cohesive energies of 22 transition metals missed by 0.4 eV per atom on average, and a compound carries its elements' errors in proportion.", "The states at the Fermi level are averaged over about 0.1 eV.", "A label such as As1 counts that element's sites, in the structure's order.", "The formation energy is relative to ω-Ti (lower in r²SCAN than its usual form), fcc Rh and black As (not its usual form)."], "values": {"formation_energy_eV_per_atom": -0.914, "energy_above_hull_meV_per_atom": 99, "cohesive_energy_eV_per_atom": 5.25, "band_gap_eV": 0.0, "states_at_fermi_level_per_eV_per_atom": 0.44, "unenhanced_sommerfeld_coefficient_mJ_per_K2_per_mol_of_atoms": 1.04, "density_g_per_cm3": 8.32, "volume_Å3_per_atom": 15.01, "magnetic_order": "none", "dimensions_of_bonding": 3, "is_polar": false, "nearest_neighbours_Å": {"Rh–As": 2.43, "Ti–As": 2.66}, "neighbours": {"Ti": "5 As (1 at 2.66 and 4 at 2.70 Å), 6 Rh (2 at 2.83 and 4 at 2.98 Å) and 4 Ti at 3.39 Å", "Rh": "4 As (2 at 2.43 and 2 at 2.51 Å), 6 Ti (2 at 2.83 and 4 at 2.98 Å) and 2 Rh at 2.91 Å [RhAs₄ tetrahedron, angles 96 to 115°]", "As1": "6 Rh at 2.51 Å and 3 Ti at 2.66 Å [AsRh₆Ti₃ tricapped trigonal prism]", "As2": "3 Rh at 2.43 Å and 6 Ti at 2.70 Å [AsRh₃Ti₆ tricapped trigonal prism]"}, "lowest_mixture_of_other_formulas": [{"formula": "Ti2Rh5As", "space_group": "Pbam", "share_of_atoms": 0.485, "formation_energy_eV_per_atom": -0.81, "structure_is_from": "Alexandria"}, {"formula": "TiAs", "space_group": "P6_3/mmc", "share_of_atoms": 0.424, "formation_energy_eV_per_atom": -1.06, "structure_is_from": "the Materials Project"}, {"formula": "RhAs2", "space_group": "P2_1/c", "share_of_atoms": 0.091, "formation_energy_eV_per_atom": -0.568, "structure_is_from": "the Materials Project"}], "energy_above_that_mixture_meV_per_atom": -20}, "measured": ["Measured on TiAsRh (Pnma): volume 14.88 Å³/atom (diffraction)."], "structure": {"cell": {"a": 6.467, "c": 3.73}, "sites": [["Ti", "3f", 0.4106, 0, 0], ["Rh", "3g", 0.7401, 0, 0.5], ["As", "1a", 0, 0, 0], ["As", "2d", "1/3", "2/3", 0.5]], "relaxed_in": "r²SCAN", "before_relaxation": {"source": "a calculated one from the Open Quantum Materials Database", "space_group": "P-62m", "cell": {"a": 6.492, "c": 3.751}, "sites": [["Ti", "3f", 0.4118, 0, 0], ["Rh", "3g", 0.7414, 0, 0.5], ["As", "1a", 0, 0, 0], ["As", "2d", "1/3", "2/3", 0.5]]}}, "notes_on_the_results": {"notes": ["Through its 5 As, Ti shares edges with 6 Ti and 6 Rh, and corners with 10 Ti (Ti–As–Ti 120 to 138°) and 6 Rh. Through its 4 As, Rh shares edges with 6 Ti and 2 Rh, and corners with 6 Ti and 10 Rh (Rh–As–Rh 96 to 141°).", "The crystal lies 99 meV per atom above another structure of this formula, one from OQMD in space group F-43m. That structure has a formation energy of −1.013 eV per atom and 16.8 Å³ per atom, and is listed with 3 atoms in its primitive cell. On its own mesh of k-points, that structure's gap is 1.1 eV in r²SCAN.", "Another structure of this formula, a measured one (COD 1008991) in space group Pnma, lies 46 meV per atom below the crystal.", "No lower state came from starting with parallel or opposed spins."]}, "run_times": {"relaxation_and_ground_state": ["The learned potential PET-MAD, first guess at the structure, which DFT may not use (9 atoms): 11 s on 4 vCPUs (Intel Xeon).", "r²SCAN single point, 8 runs: from 15 s (9 atoms, 360 k-points, light settings) to 78 s (18 atoms, 180 k-points, spin-polarised, light settings) on 4 vCPUs (Intel Xeon), summing to 4.8 min.", "r²SCAN single point, 3 runs (18 atoms, 180 k-points, spin-polarised, light settings): 35 to 38 s each on 16 vCPUs (Intel Xeon), summing to 1.8 min.", "r²SCAN relaxation (9 atoms, 360 k-points, 6 steps): 36 s on 4 vCPUs (Intel Xeon).", "r²SCAN single point with band energies (9 atoms, 396 k-points, bands at 148 k-points): 60 s on 4 vCPUs (Intel Xeon).", "Together these used 55 vCPU-minutes."]}}